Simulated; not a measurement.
{"film": "amorphous Hf₂Si₂O₅N₂", "gas": "H₂", "method": "Plane-wave PAW DFT in VASP 6.6.1, at Γ, in fixed periodic cells with one neutral molecule or atom of the gas. The learned potential PET-MAD-S 1.6, with D3, proposed the sites and paths, and chose the optimiser's steps. Any structure here was then relaxed on r²SCAN+rVV10's own forces, with a cutoff of 400 eV and VASP's standard PAW datasets for most non-metals. Those settings also gave the vibrations, and leave multiple bonds such as N₂'s about 1% too long. Energies are single points at those structures, with more accurate datasets and a cutoff of 600 eV, in r²SCAN+rVV10, rev-vdW-DF2, PBE0-D3(BJ) and r²SCAN. The last lacks long-range dispersion, and any of them may prefer another site or path than the first's. Spin is assumed to be absent. Energies have no zero-point or thermal term, unless they say so.", "cells": "The film is modelled by 6 periodic cells, with no surface, which were chosen from 12 for a low energy, a wide gap and few dangling bonds. First the learned potential PET-MAD-S 1.6 quenched them from the melt at a median of about 70 K/ps, with springs to keep hot anions from pairing. r²SCAN, in an earlier build of our DFT code, then aged each by keeping whichever of over 100 local disturbances lowered it, and r²SCAN+rVV10 relaxed it to zero stress. This case tried 5 of them, with their atoms relaxed again in VASP.", "check_against_measurements": "This case has no verdict of its own. r²SCAN+rVV10's medians, with zero-point energy, were compared with measurements by marks that were set beforehand. Plain, melt-quenched amorphous SiO₂ passes, against silica glass. For He, Ne, H₂, O₂, Ar and N₂ the barriers to diffusion are off by 0.11 eV (14%) on average, and the permeabilities, at 200 to 1,000 °C, by a factor of 5. With Kr too, the permeabilities' activation energies are off by 0.16 eV (19%). Ar's barriers are too high, and O₂'s and N₂'s too low. SiO₂ of ordinary density that was built by bond switching is too open: its permeabilities are about 30 times too high, and their activation energies just miss their mark of 25%. A looser set of four barriers to diffusion, whose real films may differ from these cells, is off by 44%, and misses its mark of 35%. He's in amorphous ZrSiO₄ is within 1%, and water's is too low by under 10% in SiO₂ and by about a quarter in porous SiCOH, but H₂'s in hydrogenated carbon is six times too high. Against membranes that probably have pores or defects, with no mark, the activation energies of He and H₂ in SiC:H are six to eight times too high, and in the most methylated SiCOH, He's is about 20% too high and CO₂'s a third of the measured one. So a deposited film may pass a gas far more easily than these cells do.", "known_errors": "These are of the barrier to permeation in r²SCAN+rVV10, with percentages of the values' mean size. A case's cells scatter by 0.42 eV (37%) on average, as a standard deviation, so a median of five is itself rough. In cells of 22 films, nearly all of light elements, eight k-points or single points in a second code (our DFT code) each moved it by under 0.01 eV (under 1%) on average. Relaxing at the final settings moved it by 0.02 eV (1%), mostly through one cell that fell by a fifth. In the learned potential, eight copies of the cell with one molecule lowered it by 0.04 eV (3%) on average, and by up to 0.12 eV, in the 20 that converged. A harder search from another seed gave the same value, to 0.03 eV, in 24 of 28 cells, a lower one in two, a higher one in one, and no path in one. ", "film_alone": {"atoms_in_a_cell": {"Hf": 20, "N": 20, "O": 50, "Si": 20}, "density_g_per_cm3": 6.2, "median_gap_at_Γ_eV": {"r²SCAN+rVV10": 3.24, "rev-vdW-DF2": 2.83, "PBE0-D3(BJ)": 5.04, "r²SCAN": 3.29}}, "definitions": "A cell's path is the lowest that was found on which the gas can go on without end, in any one direction, through the periodic film. A window is a narrow place between two voids, and a top is a maximum of the energy along a path. The barrier to permeation is the highest top's energy minus the free gas's, and is negative where the whole path lies below that. The barrier to diffusion is that top's energy minus the cell's lowest site's, for a gas that has come to equilibrium among the sites. The gas has to stay whole, with no new covalent bond, though it may bind to a metal's ion, and H₂O, NH₃, HF and H₂ to any cation. Nothing here includes pinholes, cracks, grain boundaries, pores wider than a cell or transport after a reaction, any of which can carry far more in a real film. The potential searched the windows, dropping any hop in which the gas reacts, and it alone shows that a path joins up. DFT converged those of its tops that could be the highest, and their rivals, and then relaxed to both sides of the highest. A ring is a loop of the film's bonds at that top. The gas is followed in straight lines from the top to the minima on both sides, and may cross the smallest ring well before or after the top, which counts only if that ring is still whole. A larger ring is also named if one was found around the gas at the top. A top's lowest vibration is taken for the one along the path, and is left out. The gas's vibrations are harmonic, with the film held. One whose force constant is negative or under 0.05 eV/Å² is listed as soft, and is raised to that wherever it's used. The film's strain energy is that of its atoms as they stand, with the gas taken away, minus the relaxed film's. Two of the film's atoms count as bonded up to 0.33 Å beyond their covalent radii's sum, but not a metal to a metal, Si or Ge, nor two cations that only share an edge. A bond is listed as broken or made only if their distance also changes by more than 0.5 Å.", "cells_with_a_value": 5, "doubts": ["Some of these results are doubtful; see the notes after them."], "median_barrier_to_permeation_eV": {"r²SCAN+rVV10": 1.01, "rev-vdW-DF2": 1.08, "PBE0-D3(BJ)": 0.97, "r²SCAN": 1.12}, "methods_with_dispersion_agree_on_that": {"on_the_sign": true, "spread_eV": 0.11, "as_a_percent_of_r²SCAN+rVV10's": 11}, "median_barrier_to_diffusion_eV": {"r²SCAN+rVV10": 1.13, "rev-vdW-DF2": 1.1, "PBE0-D3(BJ)": 1.12, "r²SCAN": 1.12}, "r²SCAN+rVV10's_medians_with_the_gas's_zero-point_energy_eV": {"permeation": 1.16, "diffusion": 1.12}, "rough_permeability": {"about": "By transition-state theory at each cell's highest top alone: (kT/h) × (q_top/q_gas) × exp(−E/kT) × L²/(3V) ÷ RT. E is the barrier to permeation with no zero-point energy, L the path's repeat and V the cell's volume. q_top is the partition function of the gas's vibrations there, less the lowest, and q_gas the free ideal gas's in a unit volume, both from the bottoms of their wells. Every method takes r²SCAN+rVV10's vibrations. For a dilute gas, the flux through a film is this times the difference in pressure, divided by the thickness. It leaves out other paths and tops, tunnelling, the film's own motion and any change in the film on heating. It's therefore uncertain by a power of ten at best, and by many where the barrier is high, the film is cold or the cells differ.", "median_log10_of_mol_per_m_s_Pa": {"25 °C": {"r²SCAN+rVV10": -32.4, "rev-vdW-DF2": -33.6, "PBE0-D3(BJ)": -31.7, "r²SCAN": -34.3}, "200 °C": {"r²SCAN+rVV10": -25.4, "rev-vdW-DF2": -26.2, "PBE0-D3(BJ)": -25.0, "r²SCAN": -26.6}, "400 °C": {"r²SCAN+rVV10": -21.9, "rev-vdW-DF2": -22.4, "PBE0-D3(BJ)": -21.6, "r²SCAN": -22.7}, "900 °C": {"r²SCAN+rVV10": -18.3, "rev-vdW-DF2": -18.6, "PBE0-D3(BJ)": -18.1, "r²SCAN": -18.7}}, "r²SCAN+rVV10's_in_each_cell": {"25 °C": [-43.4, -44.0, -30.1, -32.4, -27.7], "200 °C": [-32.3, -32.7, -23.8, -25.4, -22.4], "400 °C": [-26.7, -27.0, -20.6, -21.9, -19.6], "900 °C": [-21.0, -21.2, -17.3, -18.3, -16.7]}}, "by_cell": {"cell 1": {"search": "The potential tried 71 windows and relaxed 28 hops among 36 sites, in 24,824 force calls. The path repeats after 15.3 Å. DFT was run at 4 of its 13 tops, and at 2 of rival paths.", "highest_top": {"energy_above_the_free_gas_eV": {"r²SCAN+rVV10": 1.65, "rev-vdW-DF2": 1.56, "PBE0-D3(BJ)": 1.75, "r²SCAN": 1.82}, "r²SCAN+rVV10": {"it_is": "a structure that was relaxed across the path, where the energy was still rising", "zero-point_energy_above_the_free_gas's_eV": 0.17, "gas's_wavenumbers_per_cm": [620, 650, 910, 970, 4020], "gas's_bonds_Å": [0.761], "nearest_contacts_Å": "H···O 1.83, H···O 2.17, H···Si 2.22, H···N 2.31, H···O 2.33, H···Hf 2.35", "gas's_Bader_charge": -0.03, "from_its_centre_to_the_untouched_film's_nearest_atom_Å": 1.77, "film's_largest_move_Å": "O 0.49", "film's_strain_energy_eV": 0.87, "film's_bonds_changed": {"broken": {"Hf–O": 2}, "made": {"Hf–O": 2, "Hf–N": 1}}, "gas's_atoms_from_its_centre_Å": "H -0.08 0.17 -0.33; H 0.08 -0.17 0.33", "film's_atoms_within_4_Å_of_that_centre": "O -0.28 -1.87 0.88; O -0.03 2.25 0.28; Si -1.55 1.68 0.35; Hf -1.90 -1.32 -0.19; N -0.80 -1.27 -1.99; Hf 2.10 1.41 -0.22; O -2.22 0.87 -0.92; N 2.34 -0.15 1.03; O -1.98 0.60 1.52; N 1.97 -0.13 -1.69; Si 0.50 -0.32 -2.56; Hf 2.47 -1.77 -0.25; O 0.09 1.16 -3.21; Hf 0.39 -3.42 1.77; N 1.70 -3.09 -1.80; O -2.55 3.00 0.48"}}, "barrier_to_diffusion_eV": {"r²SCAN+rVV10": 1.64, "rev-vdW-DF2": 1.49, "PBE0-D3(BJ)": 1.75, "r²SCAN": 1.67}}, "cell 2": {"search": "The potential tried 72 windows and relaxed 44 hops among 38 sites, in 33,426 force calls. The path repeats after 16.0 Å. DFT was run at 1 of its 9 tops, and at 3 of rival paths.", "highest_top": {"energy_above_the_free_gas_eV": {"r²SCAN+rVV10": 1.67, "rev-vdW-DF2": 1.71, "PBE0-D3(BJ)": 1.6, "r²SCAN": 1.79}, "r²SCAN+rVV10": {"it_is": "a converged saddle", "zero-point_energy_above_the_free_gas's_eV": 0.2, "gas's_wavenumbers_per_cm": [670, 760, 880, 1020, 4210], "gas's_bonds_Å": [0.749], "nearest_contacts_Å": "H···O 1.69, H···O 1.84, H···O 2.04, H···O 2.14, H···Hf 2.43, H···Hf 2.54", "gas's_Bader_charge": -0.03, "from_its_centre_to_the_untouched_film's_nearest_atom_Å": 1.57, "film's_largest_move_Å": "O 0.54", "film's_strain_energy_eV": 0.67, "film's_bonds_changed": {"broken": {"Hf–O": 1}, "made": {"Hf–O": 1}}, "gas's_atoms_from_its_centre_Å": "H -0.25 -0.03 0.28; H 0.25 0.03 -0.28", "film's_atoms_within_4_Å_of_that_centre": "O -1.61 -0.23 1.27; O 0.15 0.70 -1.99; O 0.87 -0.54 2.03; O 2.16 -0.66 -0.46; Hf 2.08 0.77 1.13; Hf 1.18 -2.19 0.54; O 0.26 -2.20 -1.63; Si -2.81 -0.15 0.24; N -2.50 0.55 -1.31; Si 0.81 2.19 -1.68; Si -1.39 0.43 -2.56; O 2.08 1.98 -0.68; Hf -0.70 0.76 2.81; N 0.85 2.28 1.98; O -0.10 3.25 -0.83; Hf 1.88 -1.17 -2.57; O -1.42 -1.07 -3.17; O -2.01 2.25 2.05; Si -1.17 -2.50 -2.45; O -3.61 -1.55 0.31; O 3.04 -2.19 1.29; Hf -1.02 3.70 1.00"}}, "barrier_to_diffusion_eV": {"r²SCAN+rVV10": 1.96, "rev-vdW-DF2": 1.97, "PBE0-D3(BJ)": 1.92, "r²SCAN": 1.97}, "the_step_across_that_top_in_r²SCAN+rVV10": {"gas's_move_Å": 3.9, "film's_largest_move_Å": 0.4, "smallest_ring_found_that_the_gas_passes_through": "Hf₃Si₂NO₄", "top_above_the_minima_on_its_two_sides,_at_the_relaxations'_settings_eV": [0.54, 1.85]}}, "cell 3": {"search": "The potential tried 71 windows and relaxed 13 hops among 24 sites, in 13,003 force calls. The path repeats after 11.2 Å. DFT was run at 1 of its 4 tops, and at 0 of rival paths.", "highest_top": {"energy_above_the_free_gas_eV": {"r²SCAN+rVV10": 0.9, "rev-vdW-DF2": 0.96, "PBE0-D3(BJ)": 0.8, "r²SCAN": 1.01}, "r²SCAN+rVV10": {"it_is": "a converged saddle", "zero-point_energy_above_the_free_gas's_eV": 0.14, "gas's_wavenumbers_per_cm": [170, 450, 690, 890, 4530], "gas's_bonds_Å": [0.732], "nearest_contacts_Å": "H···O 2.15, H···O 2.17, H···N 2.25, H···N 2.56, H···Si 2.69, H···N 2.70", "gas's_Bader_charge": -0.01, "from_its_centre_to_the_untouched_film's_nearest_atom_Å": 1.98, "film's_largest_move_Å": "O 0.26", "film's_strain_energy_eV": 0.19, "film's_bonds_changed": "none", "gas's_atoms_from_its_centre_Å": "H 0.31 -0.05 -0.19; H -0.31 0.05 0.19", "film's_atoms_within_4_Å_of_that_centre": "O 1.41 -0.88 1.49; O -0.43 -0.73 -2.09; N -1.11 2.06 -0.47; N 0.07 1.58 2.22; N -0.61 -2.62 0.41; Si 0.86 -2.38 1.24; Si 1.01 0.26 2.63; Si -0.42 2.61 1.02; Si -0.13 2.52 -1.83; Hf -1.30 -2.40 -1.58; Si -2.86 1.86 -0.55; O 1.51 2.47 -1.90; Si -0.08 0.02 -3.48; O -2.30 -1.39 2.23; Si -2.22 -2.49 1.09; O -3.36 0.38 -1.01; O 2.75 2.21 0.41; N -0.53 1.69 -3.28; O 1.55 -0.07 -3.53; O 0.14 -0.35 3.88; O 0.69 3.83 0.65; N -3.22 -2.28 -0.30"}}, "barrier_to_diffusion_eV": {"r²SCAN+rVV10": 0.91, "rev-vdW-DF2": 0.93, "PBE0-D3(BJ)": 0.85, "r²SCAN": 0.9}, "the_step_across_that_top_in_r²SCAN+rVV10": {"gas's_move_Å": 3.7, "film's_largest_move_Å": 0.2, "smallest_ring_found_that_the_gas_passes_through": "HfSi₅N₄O₂", "top_above_the_minima_on_its_two_sides,_at_the_relaxations'_settings_eV": [0.55, 0.82]}}, "cell 4": {"search": "The potential tried 71 windows and relaxed 37 hops among 30 sites, in 24,971 force calls. The path repeats after 11.1 Å. DFT was run at 1 of its 5 tops, and at 2 of rival paths.", "highest_top": {"energy_above_the_free_gas_eV": {"r²SCAN+rVV10": 1.01, "rev-vdW-DF2": 1.08, "PBE0-D3(BJ)": 0.97, "r²SCAN": 1.12}, "r²SCAN+rVV10": {"it_is": "a converged saddle", "zero-point_energy_above_the_free_gas's_eV": 0.15, "gas's_wavenumbers_per_cm": [460, 540, 840, 910, 4080], "gas's_bonds_Å": [0.759], "nearest_contacts_Å": "H···O 1.75, H···O 1.98, H···Hf 2.32, H···Hf 2.53, H···O 2.53, H···Si 2.64", "gas's_Bader_charge": -0.03, "from_its_centre_to_the_untouched_film's_nearest_atom_Å": 1.61, "film's_largest_move_Å": "O 0.71", "film's_strain_energy_eV": 0.59, "film's_bonds_changed": "none", "gas's_atoms_from_its_centre_Å": "H 0.02 -0.32 -0.20; H -0.02 0.32 0.20", "film's_atoms_within_4_Å_of_that_centre": "O 0.82 -1.43 -1.28; O -1.09 1.86 0.84; Hf -1.70 1.40 -0.98; O -0.48 0.50 -2.54; Hf -1.26 0.69 2.37; N -0.07 -1.14 2.56; Si 0.32 -0.94 -2.75; Si 2.07 -2.21 -0.54; N 2.89 -1.13 0.51; O -3.11 -0.19 -1.16; Hf 3.53 0.85 0.00; Hf 0.21 -3.08 1.97; O -1.07 2.90 -1.96; N 1.36 -3.52 0.27; N -3.21 0.27 2.03; O -2.18 -2.77 -1.47; Si 1.02 -0.54 3.72; O 0.46 1.05 3.75"}}, "barrier_to_diffusion_eV": {"r²SCAN+rVV10": 1.13, "rev-vdW-DF2": 1.1, "PBE0-D3(BJ)": 1.12, "r²SCAN": 1.12}, "the_step_across_that_top_in_r²SCAN+rVV10": {"gas's_move_Å": 3.9, "film's_largest_move_Å": 0.2, "smallest_ring_found_that_the_gas_passes_through": "Hf₃Si₂N₂O₃", "top_above_the_minima_on_its_two_sides,_at_the_relaxations'_settings_eV": [1.01, 1.13]}}, "cell 5": {"search": "The potential tried 72 windows and relaxed 23 hops among 25 sites, in 18,743 force calls. The path repeats after 11.6 Å. DFT was run at 2 of its 5 tops, and at 1 of rival paths.", "highest_top": {"energy_above_the_free_gas_eV": {"r²SCAN+rVV10": 0.76, "rev-vdW-DF2": 0.82, "PBE0-D3(BJ)": 0.68, "r²SCAN": 0.88}, "r²SCAN+rVV10": {"it_is": "a converged saddle", "zero-point_energy_above_the_free_gas's_eV": 0.13, "gas's_wavenumbers_per_cm": [330, 380, 580, 840, 4420], "gas's_bonds_Å": [0.739], "nearest_contacts_Å": "H···O 2.13, H···O 2.14, H···O 2.16, H···N 2.38, H···Si 2.67, H···Si 2.85", "gas's_Bader_charge": -0.02, "from_its_centre_to_the_untouched_film's_nearest_atom_Å": 1.86, "film's_largest_move_Å": "O 0.48", "film's_strain_energy_eV": 0.26, "film's_bonds_changed": "none", "gas's_atoms_from_its_centre_Å": "H -0.20 0.27 -0.16; H 0.20 -0.27 0.16", "film's_atoms_within_4_Å_of_that_centre": "O -0.09 -2.23 -0.62; O -1.55 -0.30 -1.72; O -0.50 2.19 0.78; N 1.90 0.78 1.46; Si 1.08 2.25 1.08; Si -1.27 -1.90 -1.67; Hf 1.48 -0.93 2.77; O 1.98 2.65 -0.35; Hf -2.40 2.08 1.41; Hf 1.62 -2.83 -1.33; Hf 3.41 0.90 -0.16; O 2.67 0.88 -2.35; Si -2.77 0.46 -2.47; O -0.19 -0.88 3.73; N 3.57 -1.06 -1.07; O -3.19 1.67 -1.49"}}, "barrier_to_diffusion_eV": {"r²SCAN+rVV10": 0.87, "rev-vdW-DF2": 0.86, "PBE0-D3(BJ)": 0.81, "r²SCAN": 0.88}, "the_step_across_that_top_in_r²SCAN+rVV10": {"gas's_move_Å": 4.7, "film's_largest_move_Å": 0.1, "smallest_ring_found_that_the_gas_passes_through": "Hf₃Si₄N₃O₄", "top_above_the_minima_on_its_two_sides,_at_the_relaxations'_settings_eV": [0.88, 0.87]}}}, "notes_on_the_results": {"doubts": ["The relaxations from the two sides of cell 1's highest top ended in about the same place, so DFT hasn't shown what it joins.", "At cell 1's highest top, no saddle was accepted, and the energy was still rising along the proposed direction, so that value could be too low or too high."]}, "run_times": ["r²SCAN+rVV10 relaxation and vibrations of the free gas, in VASP (2 atoms): 198 s on 16 vCPUs (AMD EPYC).", "single points in r²SCAN+rVV10, then rev-vdW-DF2, then r²SCAN, then PBE0-D3(BJ), in VASP, 16 runs (2 to 112 atoms): 162 to 4,412 s each on 16 vCPUs (AMD EPYC, Intel Xeon).", "r²SCAN+rVV10 relaxation of the film alone, in VASP, 9 runs (110 atoms): 228 to 3,915 s each on 16 vCPUs (AMD EPYC, Intel Xeon).", "the search for sites and paths with the learned potential PET-MAD-S 1.6, 5 runs (112 atoms): 2,856 to 5,012 s each on 16 vCPUs (AMD EPYC, Intel Xeon).", "r²SCAN+rVV10 relaxation of the gas at a site, in VASP, 20 runs (112 atoms): 238 to 659 s each on 16 vCPUs (AMD EPYC, Intel Xeon).", "r²SCAN+rVV10 search for the saddle at a top, in VASP, 17 runs (112 atoms): 421 to 2,693 s each on 16 vCPUs (AMD EPYC, Intel Xeon).", "r²SCAN+rVV10 relaxations from both sides of the highest top, in VASP, 5 runs (112 atoms): 1,511 to 3,535 s each on 16 vCPUs (AMD EPYC, Intel Xeon).", "single points in r²SCAN+rVV10, in VASP, 10 runs (110 atoms): 398 to 732 s each on 16 vCPUs (AMD EPYC, Intel Xeon).", "r²SCAN+rVV10 vibrations of the gas in the held film, in VASP, 10 runs (112 atoms): 568 to 1,034 s each on 16 vCPUs (AMD EPYC, Intel Xeon)."]}